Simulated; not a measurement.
{"subject": "A step of wet etching: the Si–Si bond of Si(BH₃⁻)(SiH₃)(OH)–SiH₃, attacked in water by HF₂⁻, with 3 further water molecules", "context": "The cluster is a free molecule that stands for one site of silicon with boron, with no lattice to hold it. The etchant is met in buffered and dilute HF. Clusters and etchants are crossed systematically, so this needn't be a workable etch, and one step's rate isn't a film's etch rate.", "cluster_smiles": "[BH3-][Si:1](O)([SiH3])[SiH3:2]", "etchant_smiles": "[F-:3].F", "numbered_atoms": "1 is the centre, 2 leaves it, and 3 or an atom like it attacks. Protons on N, O, S and halogens are free to move, so the names are of the starting forms.", "total_charge": -2, "method": {"search": "A learned potential (OrbMol-v2), with a correction for the solvent that we fitted to DFT, searched at random for the complexes, intermediates and saddles, with protons passing directly or by way of the other molecules. It kept only paths on which the named etchant breaks the named bond, though a water may bind the centre too, and which leave the cluster's other bonds whole. So an attack by another of the molecules, on another bond or on a capping group may be faster. Most of that search ran on a quicker network that we taught to copy the potential, which then refined the lowest. All structures are closed shells, so no path by way of radicals, or of the solid's own electrons and holes, was searched.", "structures_and_vibrations": "B3LYP-D4 in PySCF, in a C-PCM continuum of water with SMD's radii (but at least 2 Å for metals), then converged the lowest candidates, followed each saddle downhill to both its ends by relaxations in short steps, and gave the vibrations, by differences of its forces. Its basis is def2-SVP on H to F, and def2-TZVP on heavier atoms without the main groups' f functions, with diffuse functions on N, chalcogens and halogens. Every structure, vibration and energy here is from DFT or beyond. ", "energies": "Final energies are single points by PySCF, in the def2-TZVPD basis with density fitting, in SMD's continuum of water at 25 °C, with SMD18's radii for Br and I and at least 2 Å for each metal. Elements past Kr have def2's scalar-relativistic core potentials, and there is no other relativity, no spin–orbit coupling and no counterpoise correction. The second continuum is C-PCM, with 1.2 times the van der Waals radii (1.32 Å for H, and at least 2.4 Å for metals) and no surface tensions. The values in a vacuum are on the same structures. There most ions with two or more negative charges don't bind their last electrons, which only the basis holds in. CCSD(T) is a composite estimate of its basis limit in a vacuum, with ωB97M-V's solvation energy added: Hartree–Fock in quadruple zeta, MP2's correlation extrapolated from triple and quadruple zeta (both by PySCF), and Psi4's DLPNO-CCSD(T) less its local MP2 in triple zeta, with its normal cut-offs, but for a tight one on pairs and looser ones on triples. The bases are jun-cc-pV(n+d)Z for H, B to F and Al to Cl, cc-pwCVnZ for the d block, and aug-cc-pwCVnZ less its highest diffuse shell for the heavier p block, with core potentials from Cu on. The d block's outer cores and the heavier p block's d shells are correlated, and other cores are frozen. On 14 small reactions of ours, the local approximation was 0.014 eV (0.6% of their mean size) from canonical CCSD(T) on average, and at most 0.04 eV (3%), and bound every complex a little too weakly.", "charges_and_bond_orders": "Charges, Wiberg's bond orders (both in intrinsic atomic orbitals) and frontier levels are ωB97M-V's in SMD. Atoms are numbered by their lines in that point's own structure, and angles are in degrees.", "free_energies": "A free energy adds to each method's energy the zero-point and thermal terms of a rigid rotor and harmonic oscillator, with Grimme's free-rotor entropy for soft modes, at 1 mol/L. Each state is the lowest arrangement that was found for it, with no symmetry number or entropy of conformers, so values are for one bond. Changes of conformer and of hydrogen bonds, the moves of protons away from an intermediate's centre or within the reactants' and products' complexes, and a metal's uptake of water are all taken to be fast.", "barriers_and_rates": "The barrier is the largest rise in free energy along the path, from the separate reactants, their complex, or any intermediate that is reached before that rise's top. B3LYP-D4, with estimated thermal terms, judges which minima off the path are so reached. But where such a minimum seemed deep enough to raise the barrier, and its way in lay within about 30 kJ/mol of that top, ωB97M-V at 25 °C settles it for all methods. Every method's barrier is along the path that is lowest by ωB97M-V, which needn't be its own lowest. Rates are Eyring's, with no tunnelling or recrossing. The continuum is that of pure water at 25 °C at every temperature, which is a rough stand-in for a hot or concentrated bath, and its own entropy is counted in the energy. Bringing molecules together costs a gas's entropy here, so a barrier from the separate reactants probably grows too fast with temperature, by roughly 15 kJ/mol in 100 K, and these rates give no reliable activation energy."}, "known_errors": "These calculations missed their check against measurements, in every method. On 31 measured rates of molecules in water, ωB97M-V's barriers are 13 kJ/mol (17%) off on average, which is over a hundredfold in rate. It orders 49 of 53 clearly different pairs of molecules' rates rightly, but its differences are about as far off as the measured ones are large. Against 19 etch rates of Si, Ge and their compounds, each taken as one site's barrier, it's 27 kJ/mol (30%) off, and orders only 16 of 21 clear pairs rightly, so it doesn't predict selectivities. Its 22 activation energies are 30 kJ/mol (51%) too low on average. No molecule tested an oxidation, fluoride's attack on Si, or any bond of Si or Ge but Si–O, and nothing tested HfO₂, ZrO₂, a low-k film or any III–V compound but AlN. For Si–Si and Si–H bonds, ωB97M-V's barriers are 4 kJ/mol (5%) off on average against five etch rates of silicon, in baths with no oxidant. In our own tests, three new searches in place of the one, with an earlier and less thorough way of following them up, moved 102 barriers by 4 kJ/mol (6%) on average, 13 of them by over 10, and by at most 26. Converging and vibrating the structures again in a triple-zeta basis on every atom moved 21 smaller cases' barriers by 1.2 kJ/mol (1.4%) on average, and by at most 4. The forces leave out the grid's response. Adding it, on a finer grid, moved 34 structures' free energies by 0.3 kJ/mol on average (0.4% of a typical barrier), and by at most 3.", "separate_reactants": {"about": "The zero of every level is the cluster alone at 1 mol/L, and the etchant together with its waters at 1 mol/L, each in the continuum. The etchant's waters are arranged as in a further search, for forms with fewer hydrogen bonds, whose softer vibrations lower the free energy. ", "cluster": {"centre": "Si2", "centre's_charge": 0.69, "centre's_neighbours": [{"atoms": "Si2–Si5", "group": "SiH₃, which leaves", "length_ang": 2.366, "bond_order": 0.94, "charge": 0.3}, {"atoms": "Si2–B1", "group": "BH₃", "length_ang": 2.0, "bond_order": 1.02, "charge": -0.73, "angle_from_the_leaving_atom": 115}, {"atoms": "Si2–O3", "group": "OH", "length_ang": 1.711, "bond_order": 0.7, "charge": -0.91, "hydrogen_bonds_accepted": 0, "angle_from_the_leaving_atom": 107}, {"atoms": "Si2–Si4", "group": "SiH₃", "length_ang": 2.365, "bond_order": 0.94, "charge": 0.3, "angle_from_the_leaving_atom": 102}], "highest_filled_eV": -8.431, "lowest_empty_eV": 0.899}, "etchant_with_its_waters": {"molecules": "HF₂⁻ + 3 H₂O", "highest_filled_eV": -11.33, "imaginary_modes_counted_as_real_per_cm": ["52i"]}}, "mechanism": "direct: no adduct of the new group was found to lie on the path", "lowest_path_found": [{"point": "the reactants' complex", "molecules": "BSi₃H₁₀O⁻ + HF₂⁻ + 3 H₂O", "free_energy_at_25_C_kJ_per_mol": {"ωB97M-V": 32.1, "PBE0-D3(BJ)": 28.3, "r²SCAN-D4": 24.0, "LC-ωPBE-D3(BJ)": 35.4, "CCSD(T)": 35.6, "ωB97M-V in C-PCM": 29.1}, "energy_without_thermal_terms_by_ωB97M-V_kJ_per_mol": -37.1, "centre": "Si2", "centre's_charge": 0.67, "centre's_neighbours": [{"atoms": "Si2–Si5", "group": "SiH₃, which leaves", "length_ang": 2.365, "bond_order": 0.94, "charge": 0.3}, {"atoms": "Si2–B1", "group": "BH₃", "length_ang": 2.0, "bond_order": 1.02, "charge": -0.73, "angle_from_the_leaving_atom": 115}, {"atoms": "Si2–O3", "group": "OH", "length_ang": 1.709, "bond_order": 0.69, "charge": -0.86, "hydrogen_bonds_accepted": 2, "angle_from_the_leaving_atom": 105}, {"atoms": "Si2–Si4", "group": "SiH₃", "length_ang": 2.365, "bond_order": 0.94, "charge": 0.3, "angle_from_the_leaving_atom": 102}]}, {"point": "saddle 1", "what": "Between the two ends of its descents, Si2–F6 forms and Si2–Si5 breaks.", "unstable_mode_per_cm": "74i", "that_mode_mostly_changes": ["Si2–Si5"], "free_energy_at_25_C_kJ_per_mol": {"ωB97M-V": 93.4, "PBE0-D3(BJ)": 101.7, "r²SCAN-D4": 94.8, "LC-ωPBE-D3(BJ)": 118.7, "CCSD(T)": 107.6, "ωB97M-V in C-PCM": 92.0}, "energy_without_thermal_terms_by_ωB97M-V_kJ_per_mol": 23.5, "centre": "Si2", "centre's_charge": 1.11, "centre's_neighbours": [{"atoms": "Si2–Si5", "group": "SiH₃, which leaves", "length_ang": 3.176, "bond_order": 0.24, "charge": -0.23}, {"atoms": "Si2–B1", "group": "BH₃", "length_ang": 1.996, "bond_order": 1.0, "charge": -0.77, "angle_from_the_leaving_atom": 88}, {"atoms": "Si2–O3", "group": "OH", "length_ang": 1.715, "bond_order": 0.66, "charge": -0.87, "hydrogen_bonds_accepted": 1, "angle_from_the_leaving_atom": 82}, {"atoms": "Si2–Si4", "group": "SiH₃", "length_ang": 2.357, "bond_order": 0.93, "charge": 0.29, "angle_from_the_leaving_atom": 77}, {"atoms": "Si2–F6", "group": "F", "length_ang": 1.743, "bond_order": 0.47, "charge": -0.58, "hydrogen_bonds_accepted": 2, "angle_from_the_leaving_atom": 170}]}, {"point": "intermediate 1", "what": "an intermediate with the bond broken and a new group on the centre", "molecules": "BSi₂H₇OF⁻ + SiH₃⁻ + HF + 3 H₂O", "free_energy_at_25_C_kJ_per_mol": {"ωB97M-V": 66.7, "PBE0-D3(BJ)": 72.0, "r²SCAN-D4": 63.4, "LC-ωPBE-D3(BJ)": 89.6, "CCSD(T)": 76.9, "ωB97M-V in C-PCM": 58.5}, "energy_without_thermal_terms_by_ωB97M-V_kJ_per_mol": 1.6, "centre": "Si2", "centre's_charge": 1.22, "centre's_neighbours": [{"atoms": "Si2–Si5", "group": "SiH₃, which leaves", "length_ang": 4.176, "bond_order": 0, "charge": -0.26}, {"atoms": "Si2–B1", "group": "BH₃", "length_ang": 1.981, "bond_order": 1.0, "charge": -0.79, "angle_from_the_leaving_atom": 154}, {"atoms": "Si2–O3", "group": "OH", "length_ang": 1.682, "bond_order": 0.73, "charge": -0.86, "hydrogen_bonds_accepted": 2, "angle_from_the_leaving_atom": 46}, {"atoms": "Si2–Si4", "group": "SiH₃", "length_ang": 2.378, "bond_order": 0.92, "charge": 0.26, "angle_from_the_leaving_atom": 66}, {"atoms": "Si2–F6", "group": "F", "length_ang": 1.673, "bond_order": 0.57, "charge": -0.61, "hydrogen_bonds_accepted": 0, "angle_from_the_leaving_atom": 92}]}, {"point": "saddle 2", "what": "Between the two ends of its descents, H14 moves from O3 to Si5, H21 moves from F7 to O10 and H26 moves from O10 to O3.", "unstable_mode_per_cm": "1054i", "that_mode_mostly_changes": ["O3–H14", "Si5–H14"], "free_energy_at_25_C_kJ_per_mol": {"ωB97M-V": 72.1, "PBE0-D3(BJ)": 71.9, "r²SCAN-D4": 56.4, "LC-ωPBE-D3(BJ)": 89.6, "CCSD(T)": 83.1, "ωB97M-V in C-PCM": 64.3}, "energy_without_thermal_terms_by_ωB97M-V_kJ_per_mol": 17.1, "centre": "Si2", "centre's_charge": 1.23, "centre's_neighbours": [{"atoms": "Si2–Si5", "group": "SiH₃, which leaves", "length_ang": 4.087, "bond_order": 0, "charge": -0.03}, {"atoms": "Si2–B1", "group": "BH₃", "length_ang": 1.988, "bond_order": 0.99, "charge": -0.8, "angle_from_the_leaving_atom": 150}, {"atoms": "Si2–O3", "group": "OH", "length_ang": 1.656, "bond_order": 0.8, "charge": -0.92, "hydrogen_bonds_accepted": 2, "angle_from_the_leaving_atom": 43}, {"atoms": "Si2–Si4", "group": "SiH₃", "length_ang": 2.386, "bond_order": 0.9, "charge": 0.24, "angle_from_the_leaving_atom": 67}, {"atoms": "Si2–F6", "group": "F", "length_ang": 1.681, "bond_order": 0.55, "charge": -0.62, "hydrogen_bonds_accepted": 0, "angle_from_the_leaving_atom": 97}], "other_changing_bonds": [{"atoms": "O3–H14", "length_ang": 1.214, "bond_order": 0.41}, {"atoms": "Si5–H14", "length_ang": 1.864, "bond_order": 0.52}, {"atoms": "F7–H21", "length_ang": 1.064, "bond_order": 0.49}, {"atoms": "O10–H21", "length_ang": 1.314, "bond_order": 0.34}]}, {"point": "the products' complex", "molecules": "BSi₂H₇OF⁻ + SiH₄ + F⁻ + 3 H₂O", "free_energy_at_25_C_kJ_per_mol": {"ωB97M-V": -67.8, "PBE0-D3(BJ)": -43.0, "r²SCAN-D4": -60.5, "LC-ωPBE-D3(BJ)": -51.1, "CCSD(T)": -57.0, "ωB97M-V in C-PCM": -67.2}, "energy_without_thermal_terms_by_ωB97M-V_kJ_per_mol": -137.7, "centre": "Si2", "centre's_charge": 1.24, "centre's_neighbours": [{"atoms": "Si2–Si5", "group": "SiH₄, which leaves", "length_ang": 4.134, "bond_order": 0, "charge": 0.57}, {"atoms": "Si2–B1", "group": "BH₃", "length_ang": 1.985, "bond_order": 0.99, "charge": -0.81}, {"atoms": "Si2–O3", "group": "OH", "length_ang": 1.666, "bond_order": 0.76, "charge": -0.89, "hydrogen_bonds_accepted": 1}, {"atoms": "Si2–Si4", "group": "SiH₃", "length_ang": 2.376, "bond_order": 0.92, "charge": 0.27}, {"atoms": "Si2–F6", "group": "F", "length_ang": 1.678, "bond_order": 0.56, "charge": -0.62, "hydrogen_bonds_accepted": 0}]}], "barrier": {"at_25_C_kJ_per_mol": {"ωB97M-V": 93.4, "PBE0-D3(BJ)": 101.7, "r²SCAN-D4": 94.8, "LC-ωPBE-D3(BJ)": 118.7, "CCSD(T)": 107.6, "ωB97M-V in C-PCM": 92.0}, "range_over_the_methods_kJ_per_mol": 26.7, "that_range_as_percent_of_ωB97M-V's_barrier": 29, "by_ωB97M-V_it_runs": "from the separate reactants to saddle 1", "its_parts_by_ωB97M-V_kJ_per_mol": {"energy_in_a_vacuum": 199.7, "the_continuum": -176.2, "zero_point_energy": 7.8, "thermal_enthalpy": -5.2, "minus_T_times_entropy": 67.3}, "the_same_rise_by_the_structures'_B3LYP-D4_kJ_per_mol": 113.8}, "rates": [{"celsius": 25, "barrier_by_ωB97M-V_kJ_per_mol": 93.4, "log10_of_the_rate_per_second_with_1_mol_per_L_of_etchant": {"ωB97M-V": -3.6, "PBE0-D3(BJ)": -5.0, "r²SCAN-D4": -3.8, "LC-ωPBE-D3(BJ)": -8.0, "CCSD(T)": -6.1, "ωB97M-V in C-PCM": -3.3}, "log10_of_the_dilute_rate_constant_from_the_separate_reactants_by_ωB97M-V_L_per_mol_s": -3.6}, {"celsius": 80, "barrier_by_ωB97M-V_kJ_per_mol": 105.3, "log10_of_the_rate_per_second_with_1_mol_per_L_of_etchant": {"ωB97M-V": -2.7, "PBE0-D3(BJ)": -3.9, "r²SCAN-D4": -2.9, "LC-ωPBE-D3(BJ)": -6.4, "CCSD(T)": -4.8, "ωB97M-V in C-PCM": -2.5}}], "net_reaction": {"about": "That bond's reaction with the neutral reagent, between separate molecules in the continuum with no explicit water, each at 1 mol/L but for water, which is pure. Against eight measured equilibria, ωB97M-V's net reactions are 28 kJ/mol (109%) too favourable for the four in which HF replaces a borate's OH, and 6 (47%) off on average for the rest. Against the NBS tables (Wagman et al., J. Phys. Chem. Ref. Data 11, Suppl. 2, 1982), ωB97M-V in SMD hydrates a lone HF 14 kJ/mol (43%) too weakly, and a water 4 kJ/mol (16%) too strongly, which by itself makes the side with HF too high.", "smiles": "F + [BH3-][Si](O)([SiH3])[SiH3] >> [BH3-][Si](O)(F)[SiH3] + [SiH4]", "free_energy_at_25_C_kJ_per_mol": {"ωB97M-V": -148.5, "PBE0-D3(BJ)": -123.8, "r²SCAN-D4": -140.4, "LC-ωPBE-D3(BJ)": -133.9, "CCSD(T)": -140.8, "ωB97M-V in C-PCM": -150.0}, "energy_without_thermal_terms_by_ωB97M-V_kJ_per_mol": -141.9}, "starts_in_the_search": 8882, "doubts": ["With a charge of -2, the continuum's errors are likely to be much larger than usual."], "series": ["Si(SiH₃)(OH)R–SiH₃, in which what changes is the group R on the centre", "Si(BH₃⁻)(SiH₃)(OH)–SiH₃ with each etchant"], "structures_ang": {"the separate cluster": ["B 1.246 1.333 1.239", "Si 0.284 0.367 -0.224", "O 0.659 1.012 -1.764", "Si -2.073 0.405 -0.034", "Si 0.738 -1.952 -0.334", "H 2.466 1.209 1.079", "H 0.921 2.526 1.223", "H 0.902 0.811 2.307", "H 0.239 0.589 -2.528", "H -2.618 1.793 0.061", "H -2.786 -0.239 -1.179", "H -2.529 -0.309 1.197", "H 2.199 -2.247 -0.440", "H 0.256 -2.656 0.892", "H 0.095 -2.642 -1.494"], "the reactants' complex": ["B -1.540 0.522 -2.697", "Si -0.590 -0.583 -1.328", "O -0.306 0.288 0.115", "Si -1.713 -2.560 -0.678", "Si 1.535 -1.395 -1.975", "F 1.942 1.566 2.916", "F -0.021 2.542 3.623", "O 1.746 2.219 0.254", "O -1.866 2.036 1.586", "O 1.105 -0.835 2.135", "H -2.635 0.867 -2.239", "H -1.698 -0.178 -3.705", "H -0.847 1.511 -2.963", "H 0.173 -0.190 0.840", "H -1.860 -3.503 -1.827", "H -3.094 -2.294 -0.174", "H -1.020 -3.324 0.404", "H 1.435 -2.381 -3.093", "H 2.444 -0.310 -2.454", "H 2.269 -2.087 -0.871", "H 0.894 2.096 3.311", "H 1.915 2.049 1.205", "H 1.000 1.613 0.058", "H -1.363 1.411 1.015", "H -1.248 2.239 2.316", "H 1.496 0.011 2.468", "H 1.848 -1.330 1.758"], "saddle 1": ["B 0.119 -0.648 2.365", "Si 0.528 -0.474 0.419", "O -0.744 -0.342 -0.724", "Si 2.446 -1.327 -0.652", "Si -0.131 -3.567 0.125", "F 0.893 1.224 0.275", "F -1.690 2.968 -2.692", "O -2.356 1.779 -0.738", "O -0.982 2.980 1.287", "O 1.038 2.490 -2.231", "H -0.090 -1.803 2.734", "H 1.084 -0.163 2.975", "H -0.884 0.056 2.552", "H -1.082 -1.235 -0.915", "H 3.566 -0.328 -0.750", "H 3.031 -2.495 0.064", "H 2.186 -1.752 -2.059", "H -0.089 -4.731 -0.871", "H 0.800 -4.168 1.169", "H -1.450 -3.944 0.799", "H -2.005 2.449 -1.829", "H -1.818 0.937 -0.748", "H -1.987 2.279 0.037", "H -1.265 2.670 2.161", "H -0.215 2.414 1.063", "H 0.992 2.043 -1.365", "H 0.106 2.685 -2.451"], "intermediate 1": ["B 2.311 1.228 0.352", "Si 0.635 0.618 1.213", "O -0.526 0.055 0.134", "Si 0.808 -1.002 2.945", "Si -2.701 -1.869 1.572", "F -0.155 1.867 1.996", "F -1.626 0.662 -3.664", "O -2.098 1.992 -1.200", "O 2.458 0.369 -2.789", "O -0.041 -0.628 -2.428", "H 2.873 0.227 -0.107", "H 2.047 2.033 -0.546", "H 3.035 1.751 1.203", "H -1.244 -0.566 0.537", "H 1.049 -2.372 2.408", "H 1.985 -0.685 3.812", "H -0.367 -1.082 3.858", "H -3.947 -2.440 0.896", "H -2.243 -3.157 2.250", "H -3.403 -1.257 2.781", "H -0.921 0.089 -3.140", "H -2.045 1.651 -2.112", "H -1.557 1.353 -0.687", "H 2.429 1.174 -3.330", "H 2.572 0.691 -1.868", "H -0.198 -0.413 -1.468", "H 0.873 -0.289 -2.619"], "saddle 2": ["B 2.425 1.070 0.306", "Si 0.663 0.678 1.138", "O -0.526 0.102 0.140", "Si 0.721 -0.752 3.048", "Si -2.648 -1.698 1.454", "F -0.004 2.070 1.802", "F -1.669 0.578 -3.589", "O -2.156 1.934 -1.142", "O 2.444 0.097 -2.794", "O -0.118 -0.705 -2.325", "H 2.912 -0.003 -0.069", "H 2.265 1.832 -0.655", "H 3.168 1.595 1.142", "H -1.367 -0.611 0.648", "H 1.000 -2.172 2.683", "H 1.829 -0.348 3.968", "H -0.514 -0.766 3.889", "H -3.464 -1.069 2.565", "H -3.756 -2.258 0.584", "H -2.175 -2.961 2.143", "H -0.963 -0.001 -3.043", "H -2.106 1.585 -2.052", "H -1.572 1.321 -0.634", "H 2.588 0.475 -1.899", "H 2.456 0.864 -3.389", "H -0.243 -0.420 -1.364", "H 0.809 -0.437 -2.556"], "the products' complex": ["B 2.550 1.418 0.097", "Si 0.792 1.278 1.007", "O -0.514 0.781 0.100", "Si 0.612 -0.035 2.979", "Si -0.156 -2.534 -0.282", "F 0.311 2.777 1.586", "F -0.685 1.083 -2.404", "O -3.175 0.213 -2.197", "O 1.680 0.073 -2.876", "O -3.037 0.073 0.675", "H 2.852 0.310 -0.359", "H 2.466 2.254 -0.809", "H 3.398 1.764 0.926", "H -2.081 0.314 0.555", "H 1.231 -1.383 2.821", "H 1.314 0.612 4.128", "H -0.798 -0.262 3.416", "H 0.006 -4.004 -0.436", "H -0.985 -2.274 0.919", "H -0.828 -2.001 -1.489", "H -0.529 0.928 -0.900", "H -2.245 0.534 -2.327", "H -3.247 0.109 -1.226", "H 0.770 0.449 -2.738", "H 2.141 0.283 -2.043", "H -3.022 -0.839 1.002", "H 1.181 -1.921 -0.123"]}, "run_times": ["search by a learned potential (OrbMol-v2) plus a model of solvation (27 atoms): 807 s on 32 vCPUs (AMD EPYC).", "convergence of saddles, with the descents to their ends, by B3LYP-D4 in C-PCM water, in PySCF, 3 runs (27 atoms): 767 to 1,248 s each on 8 vCPUs (Intel Xeon).", "relaxation of the lowest candidates by B3LYP-D4 in C-PCM water, in PySCF, 3 runs (27 atoms): 314 to 543 s each on 8 vCPUs (AMD EPYC, Intel Xeon).", "vibrations by B3LYP-D4 in C-PCM water, in PySCF, 6 runs (15 to 27 atoms): 143 to 952 s each on 16 vCPUs (AMD EPYC, Intel Xeon).", "def2-TZVPD single points in PySCF, in four functionals in SMD water, and in ωB97M-V also in C-PCM and a vacuum, 11 runs (2 to 27 atoms): 11 to 1,011 s each on 4 vCPUs (AMD EPYC, Intel Xeon).", "search by a learned potential (OrbMol-v2) plus a model of solvation, 3 runs (12 to 15 atoms): 18 to 333 s each on 16 vCPUs (AMD EPYC, Intel Xeon).", "relaxation of the lowest candidates by B3LYP-D4 in C-PCM water, in PySCF, 5 runs (2 to 15 atoms): 12 to 105 s each on 4 vCPUs (AMD EPYC, Intel Xeon).", "vibrations by B3LYP-D4 in C-PCM water, in PySCF, 4 runs (2 to 12 atoms): 7 to 198 s each on 4 vCPUs (AMD EPYC).", "search by a learned potential (OrbMol-v2) plus a model of solvation, 2 runs (2 to 5 atoms): 11 to 16 s each on 4 vCPUs (AMD EPYC)."]}